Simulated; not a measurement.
{"formula": "Sr3Ca3As4P2", "space_group": "P-62m", "property": "large polarons", "method": {"name": "r²SCAN+rVV10, by Fröhlich's model and Feynman's solution of it, from the band masses, the Born charges and the vibrations at Γ, with the response to a field in r²SCAN", "program": "dft", "known_error": "In our tests on six simple semiconductors and halides, the electrons' coupling lay within 20% of the value that follows from measurements in five (listed by Devreese, arXiv:cond-mat/0004497) and was half of it in CuCl (whose measured phonon we took from memory), and holes, edges of d or f bands and compounds of Pb, Bi or Po weren't tested."}, "notes": ["Spin–orbit coupling is left out. Where an edge is made of the levels of As, other than s levels, it can change that carrier's mass severalfold, and the other values change with the mass.", "Masses are in electron masses, at the polar phonons' energy from each band edge, and α is the Fröhlich coupling. The model leaves out short-range forces, which can trap a carrier whatever its α."], "caution": "Some of these results are doubtful; see the notes after them.", "structure": {"cell": {"a": 7.951, "c": 6.034}, "sites": [["Sr", "3f", 0.3527, 0, 0], ["Ca", "3g", 0.6948, 0, 0.5], ["As", "4h", "1/3", "2/3", 0.2945], ["P", "2e", 0, 0, 0.1931]], "relaxed_in": "r²SCAN+rVV10", "starting_structure": "a calculated one from the Open Quantum Materials Database"}, "values": {"electron_frohlich_coupling": 0.718, "electron_polaron_binding_meV": 21, "electron_polaron_mass_m_e": 0.28, "hole_frohlich_coupling": 0.834, "hole_polaron_binding_meV": 24, "hole_polaron_mass_m_e": 0.63, "mean_longitudinal_polar_phonon_meV": 29}, "ground_state": {"method": "r²SCAN+rVV10", "program": "dft", "energy_above_hull_meV_per_atom": 18, "magnetic_order": "none"}, "notes_on_the_results": {"notes": ["ε∞ is 7.37 and ε₀ is 11.6, and 1/ε∞ − 1/ε₀, as a mean over directions, is 0.0508. The longitudinal polar modes that screen most lie between 22 and 33 meV.", "Electrons, at A: the conductivity mass is 0.23, and α uses ⟨√m⟩² = 0.38. Summed over the polar modes, α is 0.72, and with a mean phonon of 29 meV the length √(ħ/2mω) is 18.4 Å. The polaron is bound by 21.3 meV, and its mass is 0.28. With the band's anisotropy, the coupling is taken to add to the polaron's mass as α = 1.07 would in a round band. By direction and band, the masses run from about 0.087 to 1.3 or more, so one mass stands for them only roughly.", "Holes, at Γ: the conductivity mass is 0.54, and α uses ⟨√m⟩² = 0.55, over 2 bands. Summed over the polar modes, α is 0.83, and with a mean phonon of 29 meV the length √(ħ/2mω) is 15.5 Å. The polaron is bound by 24.3 meV, and its mass is 0.63.", "With so narrow a calculated gap, ε∞ and a light band's mass can be far off, and the polarons' values with them.", "The remaining notes are on the crystal's structure and ground state.", "In r²SCAN+rVV10, a gap as narrow as this crystal's is often half the real one, or less."]}, "run_times": {"this_property": ["r²SCAN+rVV10 finite-difference Γ-point phonons with their ground state (12 atoms, 80 k-points): 61 s on 16 vCPUs (AMD EPYC).", "r²SCAN DFPT permittivity and Born charges with their ground state (12 atoms, 80 k-points, 175-point k-mesh for the density and further k-points of its own for the field's response): 1.9 min on 16 vCPUs (AMD EPYC).", "r²SCAN+rVV10 single point with band energies, 2 runs (12 atoms, 80 k-points, bands at 42 k-points): 12 to 13 s each on 16 vCPUs (AMD EPYC).", "Together these used 54 vCPU-minutes."]}}